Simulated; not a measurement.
{"material": "amorphous SiO₂/largely crystalline HfO₂ with an oxide layer of 50% Gd and 50% Sm", "family": "dipole layers between amorphous silica and largely crystalline hafnia", "design": {"dopant": "Sm", "codopant": "Gd", "share": 50}, "added_cations_1e14_per_cm2": {"Gd": 3.63, "Sm": 3.63}, "method": "Learned potentials made this structure. NEP89 quenched the two films, and PET-MAD relaxed them, and then, with every mass set to 25 u, melted the middle of the stack at 5000 K, held it at 3200 K for 4.5 ps, cooled it to 1400 K in 9 ps and then to 100 K, and relaxed it. r²SCAN in VASP at 420 eV (PAW, Γ point, dipole correction) then relaxed it for up to 12 steps, towards 0.12 eV/Å. Atoms tagged 0 stayed where the potentials put them, and those tagged 2 moved as one body. A threshold shift is the vacuum step of a blank, which is the same stack with a layer of HfO₂, less this stack's. The learned potential is poor for open 4f shells, so it melted Y in place of Gd, and only the DFT relaxation tells the two apart. There Gd is trivalent, with its 4f electrons held in the core, so their levels are left out of the gap. The learned potential is poor for open 4f shells, so it melted Y in place of Sm, and only the DFT relaxation tells the two apart. There Sm is trivalent, with its 4f electrons held in the core, so their levels are left out of the gap. Our DFT code has no PAW file of Eu, Gd or Yb with 4f in the core, so VASP calculated these cells. The undoped ones are our DFT code's.", "check_against_measurements": "This method missed its check: for six elements, differences between mean shifts were 0.32 V off, where 0.25 was allowed and predicting no change gives 0.44. That supports a large change's direction, and not its size. The other quantities are unchecked. Measured with Gd alone, in other stacks: about −0.35 V from a cap of unknown dose, though +0.11 V without the gate's silicon overlayer (Caraveo-Frescas et al., Applied Physics Letters, 2012). No measured shift was compared for Sm.", "limits": "There is no silicon channel, gate metal or fixed charge, and the layer was put at the interface by hand. The potentials have no explicit long-range electrostatics. PET-MAD's energies favour large dipoles more than r²SCAN's do, so it probably exaggerates differences between layers. The slab's free faces can set its gap. The melt's height is fixed by an assumed volume for each oxide, which the added thickness mostly repeats.", "note": "This is one small glass. Its step scatters from glass to glass by 0.6 to 1.2 V, depending on the layer, so only the mean of many is a prediction. A state's shares are of its weight inside VASP's PAW spheres, and another division would give other shares.", "caution": "Some of these results are doubtful; see the notes after them.", "zero_of_the_shifts": "The blank only adds HfO₂ to HfO₂, which should shift nothing, yet its vacuum step lies 0.26 ± 0.05 V from that of the stack with no layer, for an unknown cause. So the zero of these shifts is unsure by about that much, and those from the blank were mostly more negative than the measured ones.", "threshold_shift_of_all_cells_V": {"mean": -0.564, "standard_error": 0.083, "cells": 127, "mean_from_the_stack_with_no_layer": -0.296}, "r2SCAN": {"vacuum_step_hafnia_less_silica_eV": 0.511, "slab_gap_eV": 3.083, "highest_filled_state_shares": {"O": 0.94, "Si": 0.0, "Hf": 0.06, "Gd": 0.0, "Sm": 0.0}, "lowest_empty_state_shares": {"O": 0.6, "Si": 0.34, "Hf": 0.0, "Gd": 0.01, "Sm": 0.06}, "threshold_shift_V": -2.031, "largest_force_left_eV_per_angstrom": 0.295, "dopants": {"Gd": {"effective_coordination_number": 5.48, "oxygen_bond_angstrom": 2.323, "share_of_its_oxygens_on_Si": 0.41, "share_of_its_oxygens_on_Hf": 0.68}, "Sm": {"effective_coordination_number": 5.11, "oxygen_bond_angstrom": 2.324, "share_of_its_oxygens_on_Si": 0.42, "share_of_its_oxygens_on_Hf": 0.58}}, "Si_O_Si_bridges": 42, "oxygens_on_one_Si": 12, "O_O_bonds": 0}, "structure_from_the_learned_potentials": {"cell_angstrom": [10.5, 10.5, 30.0], "elements": "O Si O Si O O O Si O O Si Si O O Si Si O Si O Si O O O O O O Si O O Si Si O Si O O O O O O O O O Si O Si Si Si Si O O O O O O O O Si Si O O O O Si Si O O Si O O O O Si O O Hf O Hf O O O O O O O Hf Hf O Hf O O O O O O O O O O O Hf O Hf O O O Hf Hf O Hf O Hf O O O O Hf O O O O O Hf Hf Hf O Hf O Hf O O O O O Hf Hf O Hf Hf Hf O Hf O Hf O O O Gd Sm Sm O Gd Sm O Gd O Sm O O O O Gd O O O", "tags": "10011010111001110001011000111001110010000001100101111000100010110011111012112111111111122212211122222221211122212221212122211111222121122221112211111111111111111111", "positions_angstrom": [[6.009, 1.938, 12.732], [8.084, 5.656, 6.919], [2.458, 1.23, 8.116], [9.122, 2.397, 13.25], [4.283, 6.31, 10.272], [4.621, 7.228, 5.824], [2.482, 3.206, 10.144], [8.967, 0.831, 7.504], [10.479, 0.69, 17.232], [7.196, 10.301, 11.093], [1.368, 1.23, 12.268], [7.81, 8.662, 7.121], [7.625, 8.585, 8.754], [5.858, 8.221, 10.849], [2.113, 6.631, 12.554], [6.62, 9.275, 9.924], [8.011, 5.58, 8.548], [2.859, 3.557, 6.086], [8.404, 7.239, 6.592], [4.806, 7.207, 11.517], [5.014, 1.647, 7.562], [8.395, 5.645, 11.136], [9.486, 9.436, 13.872], [6.356, 9.006, 6.489], [0.539, 3.223, 8.284], [4.599, 8.04, 8.288], [3.032, 3.674, 11.623], [5.668, 6.42, 12.664], [5.128, 7.542, 15.235], [5.016, 5.669, 6.238], [3.93, 6.607, 8.714], [10.022, 9.458, 11.31], [1.261, 7.401, 9.553], [2.163, 4.953, 12.142], [9.648, 1.973, 6.555], [4.716, 5.544, 7.816], [1.106, 0.902, 10.676], [10.43, 6.488, 9.272], [6.643, 5.344, 6.154], [5.637, 10.237, 9.078], [2.336, 6.854, 8.472], [2.965, 3.714, 7.698], [6.07, 1.26, 8.709], [4.583, 3.953, 11.781], [6.171, 6.697, 14.279], [10.417, 3.417, 6.765], [4.815, 8.59, 6.758], [0.131, 9.127, 12.837], [9.85, 0.458, 8.798], [1.452, 10.214, 12.953], [0.827, 7.654, 13.15], [0.174, 2.106, 12.877], [1.678, 7.033, 11.002], [3.967, 4.629, 5.492], [7.546, 1.38, 8.062], [0.984, 8.976, 9.364], [6.868, 1.37, 11.485], [3.644, 0.997, 6.974], [3.87, 9.921, 6.543], [9.304, 4.615, 6.535], [2.736, 2.155, 12.459], [1.226, 3.705, 5.783], [8.99, 5.962, 9.752], [2.434, 4.896, 15.002], [8.76, 9.914, 6.716], [3.258, 1.998, 5.727], [0.187, 10.227, 10.01], [5.44, 2.331, 15.814], [6.202, 2.051, 10.131], [3.529, 7.756, 12.363], [2.646, 6.31, 14.131], [2.073, 2.758, 8.65], [5.857, 6.447, 18.054], [3.21, 9.087, 22.687], [5.618, 1.377, 17.596], [8.737, 1.589, 14.608], [1.458, 7.973, 22.972], [3.689, 1.809, 18.319], [1.58, 7.964, 20.876], [8.557, 7.062, 18.69], [4.717, 10.131, 17.091], [1.417, 2.295, 20.714], [5.984, 3.415, 18.18], [4.832, 2.875, 20.867], [3.278, 1.525, 20.272], [5.54, 8.293, 17.258], [6.662, 8.963, 18.964], [10.209, 0.06, 24.075], [8.457, 4.157, 24.501], [4.956, 4.157, 24.508], [0.307, 5.734, 19.317], [8.46, 1.351, 24.45], [1.46, 9.411, 24.499], [5.188, 7.882, 20.839], [8.434, 2.676, 20.915], [0.886, 4.499, 14.861], [10.208, 9.087, 22.686], [8.457, 9.409, 24.501], [4.958, 6.6, 24.451], [3.21, 5.307, 24.077], [10.205, 1.31, 22.49], [3.21, 0.056, 24.078], [1.455, 6.601, 24.444], [8.868, 0.072, 19.939], [1.454, 1.353, 24.447], [10.24, 7.413, 20.182], [9.14, 2.084, 16.65], [2.316, 10.386, 19.553], [6.708, 0.058, 24.077], [3.211, 3.837, 22.686], [8.456, 2.722, 22.975], [8.317, 8.041, 20.91], [6.704, 3.838, 22.688], [3.21, 1.31, 22.495], [4.959, 9.408, 24.504], [9.981, 1.732, 20.16], [6.703, 6.561, 22.495], [6.539, 1.268, 19.477], [6.706, 9.089, 22.685], [2.153, 8.741, 16.162], [10.208, 6.559, 22.491], [8.457, 7.972, 22.975], [6.707, 5.306, 24.079], [9.241, 5.161, 18.187], [4.672, 10.411, 20.643], [6.838, 6.889, 19.863], [7.651, 0.938, 17.088], [3.354, 8.76, 20.228], [1.461, 4.159, 24.501], [3.209, 6.56, 22.494], [4.962, 1.351, 24.453], [2.937, 0.73, 15.132], [8.46, 6.598, 24.445], [4.365, 1.733, 14.257], [6.621, 3.229, 20.069], [10.209, 3.835, 22.686], [4.958, 7.97, 22.976], [1.46, 2.721, 22.974], [10.209, 5.307, 24.074], [7.583, 5.01, 19.786], [6.697, 10.117, 20.604], [0.272, 8.503, 18.611], [4.957, 2.72, 22.978], [6.707, 1.312, 22.493], [2.929, 5.377, 16.525], [5.216, 10.3, 14.063], [5.057, 4.54, 16.53], [2.229, 0.131, 17.251], [6.594, 4.291, 12.474], [8.334, 1.988, 11.833], [8.865, 9.445, 17.969], [1.65, 7.068, 17.432], [6.275, 5.129, 14.7], [7.451, 9.693, 14.506], [3.573, 7.996, 18.45], [9.472, 5.5, 14.868], [10.184, 6.264, 16.743], [7.61, 7.373, 14.149], [8.71, 4.116, 16.435], [3.574, 3.75, 14.692], [3.369, 9.07, 14.433], [9.615, 2.971, 18.57], [7.312, 8.832, 16.445], [8.677, 3.941, 13.421]]}, "structure_after_r2SCAN": {"cell_angstrom": [10.5, 10.5, 30.0], "elements": "O Si O Si O O O Si O O Si Si O O Si Si O Si O Si O O O O O O Si O O Si Si O Si O O O O O O O O O Si O Si Si Si Si O O O O O O O O Si Si O O O O Si Si O O Si O O O O Si O O Hf O Hf O O O O O O O Hf Hf O Hf O O O O O O O O O O O Hf O Hf O O O Hf Hf O Hf O Hf O O O O Hf O O O O O Hf Hf Hf O Hf O Hf O O O O O Hf Hf O Hf Hf Hf O Hf O Hf O O O Gd Sm Sm O Gd Sm O Gd O Sm O O O O Gd O O O", "tags": "10011010111001110001011000111001110010000001100101111000100010110011111012112111111111122212211122222221211122212221212122211111222121122221112211111111111111111111", "positions_angstrom": [[6.272, 2.001, 12.68], [8.084, 5.656, 6.919], [2.458, 1.23, 8.116], [9.334, 2.374, 13.07], [4.286, 6.301, 10.25], [4.621, 7.228, 5.824], [2.46, 3.226, 10.125], [8.967, 0.831, 7.504], [10.602, 0.718, 17.155], [7.271, 10.295, 11.029], [1.553, 1.174, 12.179], [7.81, 8.662, 7.121], [7.625, 8.585, 8.754], [5.843, 8.229, 10.807], [2.166, 6.629, 12.529], [6.632, 9.278, 9.92], [8.011, 5.58, 8.548], [2.859, 3.557, 6.086], [8.404, 7.239, 6.592], [4.804, 7.214, 11.476], [5.014, 1.647, 7.562], [8.385, 5.712, 11.127], [9.718, 9.527, 13.984], [6.356, 9.006, 6.489], [0.539, 3.223, 8.284], [4.599, 8.04, 8.288], [3.142, 3.669, 11.557], [5.624, 6.409, 12.613], [5.249, 7.523, 15.144], [5.016, 5.669, 6.238], [3.93, 6.607, 8.714], [10.072, 9.501, 11.348], [1.262, 7.402, 9.55], [2.29, 4.954, 12.102], [9.648, 1.973, 6.555], [4.716, 5.544, 7.816], [1.21, 0.876, 10.596], [10.43, 6.488, 9.272], [6.643, 5.344, 6.154], [5.637, 10.237, 9.078], [2.336, 6.854, 8.472], [2.965, 3.714, 7.698], [6.07, 1.26, 8.709], [4.701, 3.914, 11.547], [6.341, 6.913, 14.081], [10.417, 3.417, 6.765], [4.815, 8.59, 6.758], [0.233, 9.136, 12.856], [9.85, 0.458, 8.798], [1.624, 10.151, 12.844], [0.824, 7.597, 13.111], [0.395, 2.082, 12.786], [1.677, 6.997, 10.984], [3.967, 4.629, 5.492], [7.546, 1.38, 8.062], [0.984, 8.976, 9.364], [7.046, 1.376, 11.41], [3.644, 0.997, 6.974], [3.87, 9.921, 6.543], [9.304, 4.615, 6.535], [2.919, 2.102, 12.335], [1.226, 3.705, 5.783], [8.988, 5.994, 9.742], [2.689, 4.812, 14.861], [8.76, 9.914, 6.716], [3.258, 1.998, 5.727], [0.203, 10.236, 10.012], [5.643, 2.359, 15.61], [6.285, 2.057, 10.108], [3.524, 7.781, 12.293], [2.685, 6.312, 14.101], [2.073, 2.758, 8.65], [6.093, 6.392, 17.874], [3.483, 9.0, 22.408], [5.818, 1.366, 17.353], [8.933, 1.626, 14.448], [1.73, 7.886, 22.693], [3.938, 1.736, 18.114], [1.86, 7.852, 20.612], [8.791, 6.982, 18.473], [5.01, 10.109, 16.76], [1.674, 2.239, 20.451], [6.286, 3.366, 17.952], [5.121, 2.788, 20.609], [3.548, 1.466, 20.064], [5.771, 8.269, 17.118], [6.914, 8.893, 18.779], [10.481, -0.027, 23.796], [8.73, 4.07, 24.222], [5.228, 4.07, 24.23], [0.53, 5.639, 19.101], [8.732, 1.264, 24.171], [1.733, 9.324, 24.22], [5.416, 7.775, 20.594], [8.707, 2.584, 20.66], [1.158, 4.319, 14.799], [10.48, 9.0, 22.407], [8.729, 9.322, 24.222], [5.23, 6.513, 24.172], [3.482, 5.22, 23.798], [10.478, 1.223, 22.211], [3.483, -0.031, 23.799], [1.728, 6.514, 24.165], [9.068, 0.025, 19.732], [1.726, 1.266, 24.168], [10.504, 7.317, 19.972], [9.286, 2.069, 16.485], [2.545, 10.336, 19.444], [6.981, -0.029, 23.798], [3.483, 3.75, 22.407], [8.729, 2.635, 22.696], [8.596, 7.96, 20.658], [6.977, 3.751, 22.409], [3.482, 1.223, 22.216], [5.231, 9.321, 24.225], [10.244, 1.643, 19.907], [6.975, 6.474, 22.216], [6.804, 1.209, 19.185], [6.978, 9.002, 22.406], [2.302, 8.727, 15.989], [10.48, 6.472, 22.212], [8.729, 7.886, 22.696], [6.979, 5.219, 23.8], [9.45, 5.097, 18.0], [4.956, 10.349, 20.384], [7.093, 6.826, 19.684], [7.805, 0.831, 16.726], [3.623, 8.718, 20.035], [1.733, 4.072, 24.222], [3.482, 6.473, 22.214], [5.234, 1.264, 24.174], [3.1, 0.795, 14.963], [8.732, 6.511, 24.166], [4.53, 1.766, 14.088], [6.908, 3.147, 19.83], [10.482, 3.748, 22.407], [5.23, 7.883, 22.697], [1.732, 2.634, 22.695], [10.482, 5.22, 23.795], [7.82, 4.947, 19.577], [6.995, 10.112, 20.365], [0.52, 8.451, 18.43], [5.23, 2.633, 22.699], [6.979, 1.225, 22.214], [3.255, 5.206, 16.373], [5.352, 10.383, 13.817], [5.465, 4.635, 16.354], [2.358, 0.122, 17.118], [6.737, 4.358, 12.383], [8.571, 1.876, 11.672], [9.092, 9.323, 17.737], [1.932, 6.957, 17.262], [6.778, 5.399, 14.549], [7.591, 9.96, 14.475], [3.861, 8.05, 18.223], [9.769, 5.513, 14.625], [10.401, 6.214, 16.56], [7.535, 7.852, 13.65], [8.893, 4.078, 16.246], [3.876, 3.814, 14.33], [3.585, 9.108, 14.329], [9.774, 2.935, 18.367], [7.526, 8.682, 16.243], [8.922, 3.918, 13.18]]}, "notes_on_the_results": {"known_limit": "Where our DFT code holds a lanthanide's 4f shell in the core, it uses pslibrary's PAW files with an added f projector. That projector was set by agreement with VASP, so a repeat in VASP isn't wholly independent. "}, "run_times": ["melt and quench of 2 cells with the learned potential PET-MAD, 64 runs (164 atoms): 3,923 to 6,856 s each on 4 vCPUs (AMD EPYC).", "r²SCAN relaxation in VASP, 127 runs (164 atoms): 1,276 to 7,498 s each on 16 vCPUs (AMD EPYC, Intel Xeon).", "HSE06 single point in VASP, 4 runs (164 atoms): 1,474 to 2,266 s each on 16 vCPUs (AMD EPYC)."]}